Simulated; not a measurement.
{"formula": "YAsO4", "space_group": "I4_1/amd", "property": "an insulator's optical gap, which is its quasiparticle gap less the exciton's binding", "method": {"name": "G₀W₀ with the Bethe–Salpeter equation, starting from the crystal as relaxed in r²SCAN", "program": "dft", "as_run": ["Optical gap by G₀W₀ and the Bethe–Salpeter equation, in the DFT code, from r²SCAN's states on its structure from r²SCAN. Spin–orbit coupling, phonons and the ions' screening are left out."], "by_quantity": ["optical gap: G₀W₀ and the Bethe–Salpeter equation, for the lowest exciton, which may be dark or indirect"], "in_general": "The lowest singlet exciton's binding energy is taken off G₀W₀'s gap from r²SCAN, which copper can make 1 eV too low. Spin–orbit coupling, phonons and the ions' screening are left out. The result missed 45 measured optical gaps above 3 eV by 0.4 eV on average, against HSE06's 0.8. It was 0.3 eV too high in d⁰ and f⁰ oxides under 5 eV, probably partly because our basis is incomplete, and averaged 0.3 too low above 5 eV. The DFT code calculates the quasiparticle levels and solves the equation. Our own scripts extrapolate both in k-points and basis, subtract the binding from the gap, and use the Wannier–Mott formula for an exciton that is too wide.", "caveats": ["No parameter was fitted to measurement, but r²SCAN is G₀W₀'s usual start here because it came nearest to measured gaps in tests, which may have included this crystal."]}, "notes": ["Optical gap by G₀W₀ and the Bethe–Salpeter equation, in the DFT code, from r²SCAN's states on its structure from r²SCAN. Spin–orbit coupling, phonons and the ions' screening are left out."], "caution": "Some of these results are doubtful; see the notes after them.", "values": {"optical_gap_by_G₀W₀_and_the_Bethe–Salpeter_equation_in_eV": 6.43, "energy_of_the_lowest_direct_exciton_by_G₀W₀_and_the_Bethe–Salpeter_equation_in_eV": 6.43, "excess_of_the_least_direct_gap_over_the_band_gap_by_G₀W₀_before_the_exciton_in_eV": 0, "binding_energy_of_the_exciton_that_the_optical_gap_counts_in_eV": 0.76, "band_gap_by_G₀W₀_before_the_exciton_in_eV": 7.19, "is_found_to_have_a_dark_or_weak_lowest_exciton_with_no_bright_line_within_0.4_eV_(counted_as_no_if_its_brightness_isn't_calculated)": false}, "structure": {"origin_choice": 2, "cell": {"a": 7.067, "c": 6.297}, "sites": [["Y", "4a", 0, 0.75, 0.125], ["As", "4b", 0, 0.25, 0.375], ["O", "16h", 0, 0.0686, 0.2008]], "relaxed_in": "r²SCAN", "starting_structure": "a calculated one from the Materials Project"}, "notes_on_the_results": {"notes": ["Band gap by G₀W₀: 7.19 eV, direct, at Γ. Other k-points, in another valley or along a flat band, lie so near an edge in energy that whether the gap is direct is too close to tell. Taken at face value, the valence band is about as high at a point near k = (0, 0, 0.25) as at Γ. Here k is in the reciprocal axes of the conventional cell.", "On r²SCAN's bands, all moved by one shift, the equation binds the lowest singlet exciton by 0.86 eV below the least direct gap, with an electronic permittivity of 3.09 in the random-phase approximation, after numerical corrections to the 0.81 and 0.80 eV that meshes of 125 and 216 k-points give. On G₀W₀'s own levels, by a run on a coarse mesh, that becomes 0.76 eV.", "The lowest singlet is dark, with an oscillator strength under 0.0001 per nm³. It sets the optical gap all the same, since it can still absorb a little, by itself or with a phonon. The first bright line lies about 382 meV above it.", "Optical gap: 6.43 eV, with a numerical error of about 0.09 eV."], "on_the_method": {"uncertainty_of_the_calculation": {"optical gap": "0.09 eV"}}}, "run_times": {"this_calculation": ["G₀W₀@r²SCAN quasiparticle energies with their ground state, 5 runs (12 atoms): from 10 s (4 k-points, 407 bands, 100 eV screening cutoff) to 61 s (4 k-points, 1,547 bands, 260 eV screening cutoff) on 4 vCPUs (AMD EPYC), summing to 2.5 min.", "G₀W₀@r²SCAN quasiparticle energies with their ground state (12 atoms, 4×4×4 k-mesh, 407 bands, 100 eV screening cutoff): 21 s on 16 vCPUs (AMD EPYC).", "r²SCAN single point with band energies, 3 runs (12 atoms): from 5 s (256 k-points, bands at 13 k-points) to 9 s (256 k-points, bands at 53 k-points) on 4 vCPUs (AMD EPYC), summing to 20 s.", "r²SCAN DFPT permittivity and Born charges with their ground state (12 atoms, 72 k-points, 288-point k-mesh for the field's response in a reduced basis, 576-point k-mesh for the sum of the electric susceptibility): 81 s on 16 vCPUs (Intel Xeon).", "BSE@r²SCAN singlet and triplet excitons with their ground state and RPA screening, 5 runs (12 atoms): from 16 s (32 k-points, 14 valence and 4 conduction bands, 126 empty bands in the screening, 50 eV screening cutoff) to 4.1 min (6×6×6 k-mesh, 14 valence and 4 conduction bands, 126 empty bands in the screening, 50 eV screening cutoff) on 16 vCPUs, summing to 7.4 min.", "BSE@G₀W₀@r²SCAN singlet exciton with its quasiparticle energies and ground state (12 atoms, 5×5×5 k-mesh, 14 valence and 4 conduction bands, 357 empty bands in the screening, 100 eV screening cutoff): 13 min on 16 vCPUs (Intel Xeon).", "Together these used 6.0 vCPU-hours."]}}